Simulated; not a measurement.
{"formula": "RbDyO2", "space_group": "R-3m", "property": "point defect", "of": {"defect": "interstitial Dy"}, "method": {"name": "r²SCAN supercell at one k-point, searched from several starting structures in PBEsol, corrected for its size, and set against HSE06's band edges, with the 4f electrons of Dy held in the core, as many as Dy³⁺ has", "program": "VASP 6.6.1, with our DFT code for the band edges and the permittivity, and pydefect 0.10.1 for the correction", "known_error": "This sort of defect wasn't checked systematically, but donors' levels deeper than 0.1 eV were 0.4 eV from measured ones on average, and anion vacancies' 0.6 eV; any level at which the 4f shell of Dy gains or loses an electron is missing, and so is any charge that needs one; formation energies were 0.5 eV off for Schottky and Frenkel pairs, nearly all in halides, and a like calculation of neutral oxygen vacancies was 0.8 eV off."}, "notes": ["Charges from +3 to +1 were calculated, in a supercell of 48 atoms whose images lie 9.7 Å apart. There, at one mean-value k-point, away from Γ, VASP relaxed ten defect structures with PBEsol, and then, with r²SCAN, the best at each charge that the defect held. A relaxation stops, often at its first step in the second functional, once it is predicted to gain under 4 meV more in the first or 8 meV in the second, and that gain is counted. One that runs out of steps may have up to 50 meV left. The size correction (after Kumagai and Oba) uses a static permittivity of 10.0 to 17.0 by axis.", "Aligned by the mean electrostatic potential, HSE06's valence-band top lies 0.72 eV below r²SCAN's, and its conduction-band bottom 0.27 eV above r²SCAN's, whose gap is 4.08 eV with the supercell's settings. The 4f electrons of Dy are held in the core, so any band edge, level or trapping that they would bring is left out. Unless it is said below, a deep level stays put while those edges move, so its depth changes by that edge's shift.", "The remaining notes are on the crystal's structure and ground state.", "Dy is calculated as trivalent, with its 4f electrons held in the core, so their moment and levels are left out. Its PAW file is pslibrary's, regenerated with an added f projector that was set by agreement with VASP.", "The gap in r²SCAN is usually too narrow, but the 4f levels that are left out, above all Pr's and Tb's, can really lie inside a wide gap, and make the real one narrower still."], "caution": "Some of these results are doubtful; see the notes after them.", "structure": {"cell": {"a": 3.478, "c": 19.527}, "sites": [["Rb", "3a", 0, 0, 0], ["Dy", "3b", 0, 0, 0.5], ["O", "6c", 0, 0, 0.2253]], "relaxed_in": "r²SCAN", "starting_structure": "a measured one from the Crystallography Open Database"}, "values": {"host_band_gap_eV": 5.08, "stable_charges": [3, 1], "further_charges_may_be_stable": true, "transition_levels": [{"charges": "+3/+1", "above_valence_band_eV": 3.75, "below_conduction_band_eV": 1.33}], "formation_energy_with_fermi_level_at_valence_band_top_eV": {"+3": -2.99, "+2": 1.23, "+1": 4.5}, "formation_energy_with_fermi_level_in_mid_gap_eV": 4.63, "growth_for_these_energies": {"favours_the_defect": "most", "chemical_potentials_from_elements_at_0_K_eV": {"Dy": -3.4}, "in_equilibrium_with": ["elemental Rb", "solid Dy₂O₃ from the Materials Project"]}, "opposite_growth": {"chemical_potentials_from_elements_at_0_K_eV": {"Dy": -8.55}, "in_equilibrium_with": ["O₂ gas at 1000 K and 1 bar", "solid Rb₂O₂ from the Materials Project"], "adds_to_formation_energy_eV": 5.15}, "capture_of_a_carrier": {"charge_before": 1, "captures": "hole", "zero_phonon_line_eV": 3.27, "relaxation_energy_eV": 0.52, "mean_phonon_energy_meV": 61, "huang_rhys_factor": 8.4, "classical_barrier_to_nonradiative_capture_eV": 3.69, "emission_peak_if_radiative_eV": 2.76, "emission_width_at_300_K_eV": 0.46}}, "ground_state": {"method": "r²SCAN", "program": "our DFT code", "energy_above_hull_meV_per_atom": 0, "magnetic_order_without_4f_moments": "none"}, "notes_on_the_results": {"notes": ["The level (+3/+1) takes more than one electron at once (negative U), and there the charge +2 lies 0.47 eV higher. It isn't known whether the defect can turn negative.", "At a charge of +3, it has 4 O at 2.13 to 2.29 Å. At a charge of +1, it has 3 O at 2.14 Å, and one Dy atom has moved 1.4 Å away from it.", "From its element at 0 K, whatever else that would form, it costs 3.40 eV less.", "At a charge of +1 the defect can capture a hole from the valence-band top, which frees 3.27 eV. The atoms then move, by 1.0 amu^½ Å in mass-weighted distance, and give 0.52 eV to phonons, so the emission peaks at 2.76 eV. Of that relaxation, 0.36 eV is the correction for the cell's size, mostly for the ions' polarisation beyond it. The motion and its forces are only those within the cell. By the forces that set off that motion, the phonons' mean energy is 61 meV, and so the Huang–Rhys factor is 8.4. That makes the band 0.42 eV wide at half its height in the cold, and 0.46 eV at 300 K. The two states' parabolas cross 3.7 eV up, which is the classical barrier to capture without light. Any error in HSE06's gap passes into these energies. This capture is at the level (+2/+1), 3.27 eV above the valence-band top and 1.80 eV below the conduction-band bottom. That isn't among the levels above, since the state at a charge of +2 misses being stable by 0.47 eV where it comes nearest. In that state, with one unpaired electron and 79% of the atoms' spin on two Dy, it has 3 O at 2.11 Å, and one Dy atom has moved 1.4 Å away from it. Stiff modes rule the phonons' mean energy, so the Huang–Rhys factor is a lower bound. This isn't the light of a transition within Dy's own d or f shells, which wasn't calculated. The hole is taken from its band's edge, though by this method it first traps itself in this crystal, by 0.49 eV, which would lower the zero-phonon line by as much. In our tests in GaN, this method's emission peaks were 0.15 to 0.9 eV too low.", "These further numbers aren't settled. With a calculated band mass of 0.57 free-electron masses, a hydrogen-like model would bind the electron at a charge of 0 by roughly 0.038 eV.", "No charge more negative than +1 was calculated. The defect may rearrange again to take more carriers, so which of those are stable isn't known.", "These numbers aren't settled, and are only for information. With the Fermi level at the valence-band top, the formation energy came out at 9.54 eV or less at a charge of 0. A bound isn't a run's energy, but that of the next charge with a weakly bound carrier added.", "O₂ is taken as no richer than at 1000 K and 1 bar, and all else is at 0 K. With the Fermi level less than 1.00 eV above the valence-band top its energy is below zero, so it would form until it had pushed the Fermi level back.", "The size correction reaches 1.8 eV, so the energy at a charge of +3 is less sure. Each charge's spin was chosen at a k-point that splits degenerate levels, and in PBEsol unless another came close there, so a higher one may be the true one. Only its likeliest places were calculated, so a lower one may have been missed. Only the nearest neighbours are listed, so longer bonds may be left out. HSE06 often makes so wide a gap too narrow, by a few tenths of an eV or, in the widest, by over 2 eV, so levels may lie further from one edge or both than is given, and one just inside the true gap may be missed. The edges' error also passes into the formation energies of charged states, and of those with a shallow or localised carrier.", "Another form of this crystal is 2 meV per atom lower, so this one may be unstable to a distortion that this supercell can't hold."]}, "run_times": {"this_property": ["Our DFT code, r²SCAN single point (4 atoms, 196 k-points): 5 s on 4 vCPUs (AMD EPYC).", "Our DFT code, HSE06 single point with band energies (4 atoms, 81 k-points, bands at 2 k-points): 19 s on 16 vCPUs (AMD EPYC).", "Our DFT code, r²SCAN single point with band energies (4 atoms, 432 k-points, bands at 4 k-points): 7 s on 4 vCPUs (AMD EPYC).", "Our DFT code, r²SCAN DFPT Γ-point phonons, permittivity and Born charges with their ground state (4 atoms, 196 k-points, 256-point k-mesh for the field's response in a reduced basis, 672-point k-mesh for the sum of the electric susceptibility): 99 s on 4 vCPUs (Intel Xeon 6975P-C).", "pydefect, finite-size charge corrections, 15 runs: 2 to 3 s each on 4 vCPUs (AMD EPYC), summing to 39 s.", "Its runs, timed or not, include those on the perfect crystal, and any on an element, but not those behind its hull of competing phases."]}}